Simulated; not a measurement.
{"formula": "BaBPO5", "space_group": "P3_221", "property": "point defect", "of": {"defect": "interstitial O"}, "method": {"name": "DD-RSH-CAM supercell at one k-point, with the atoms held where r²SCAN left them after a search in PBEsol, and corrected for its size", "program": "VASP 6.6.1, with our DFT code for the band gap and the permittivities, and pydefect 0.10.1 for the correction"}, "notes": ["Each charge's spin was chosen at a k-point that splits degenerate levels, and in PBEsol unless another came close there, so a higher one may be the true one. Only its likeliest places were calculated, so a lower one may have been missed. Only the nearest neighbours are listed, so longer bonds may be left out.", "The remaining notes are on the crystal's structure and ground state.", "The gap in r²SCAN is typically 20 to 30% too narrow, by our tests."], "caution": "Some of these results are doubtful; see the notes after them.", "values": {"host_band_gap_eV": 9.98, "stable_charges": [1, 0, -2], "transition_levels": [{"charges": "+1/0", "above_valence_band_eV": 2.07, "below_conduction_band_eV": 7.91}, {"charges": "0/-2", "above_valence_band_eV": 4.91, "below_conduction_band_eV": 5.07}]}, "structure": {"cell": {"a": 7.136, "c": 6.996}, "sites": [["Ba", "3a", 0.3939, 0, "2/3"], ["B", "3a", 0.9069, 0, "2/3"], ["P", "3b", 0.3891, 0, "1/6"], ["O", "3b", 0.9596, 0, "1/6"], ["O", "6c", 0.1391, 0.3216, 0.9633], ["O", "6c", 0.1433, 0.5702, 0.7006]], "relaxed_in": "r²SCAN", "starting_structure": "a measured one from the Crystallography Open Database"}, "ground_state": {"method": "r²SCAN", "program": "our DFT code", "energy_above_hull_meV_per_atom": 0, "magnetic_order": "none"}, "notes_on_the_results": {"notes": ["Charges from +2 to −2 were calculated, in a supercell of 72 atoms whose images lie 10.0 Å apart. There, at one mean-value k-point, away from Γ, VASP relaxed 17 defect structures with PBEsol, and then, with r²SCAN, the best at each charge that the defect held. A relaxation stops, often at its first step in the second functional, once it is predicted to gain under 4 meV more in the first or 8 meV in the second, and that gain is counted. One that runs out of steps may have up to 50 meV left. The size correction (after Kumagai and Oba) uses a static permittivity of 7.8.", "VASP then ran DD-RSH-CAM on five of the defect's structures and on the perfect cell, with the atoms held. Those are the states that were stable in r²SCAN or might become so, and the hybrid hasn't tested any other charge. The valence-band top is the perfect cell's highest level, moved by r²SCAN's step from its k-point to the true top, and the gap of 10.0 eV is DD-RSH-CAM's by our DFT code. DD-RSH-CAM's share of exact exchange falls from 100% at short range to 36% at long range, which is the inverse of the crystal's electronic permittivity, and is half way between at 0.3 Å.", "As the Fermi level rises through the gap, the defect's charge goes from +1 to 0, then −2. (+1/0) lies 2.07 eV above the valence-band top and 7.91 eV below the conduction-band bottom. (0/−2) lies 4.91 eV above the valence-band top and 5.07 eV below the conduction-band bottom. It takes more than one electron at once (negative U), and there the charge −1 lies 0.40 eV higher.", "Counting from the valence-band top, the study from r²SCAN's energies, in HSE06's gap of 7.5 eV, has (+1/0) at 0.67 eV; (0/−2) at 2.99 eV. That puts (+1/0) 6.86 eV and (0/−2) 4.54 eV below HSE06's conduction-band bottom.", "At a charge of −2, it has 1 P at 1.52 Å, and 2 O atoms have moved 0.7 to 0.9 Å away from it. At a charge of 0, it has 1 O at 1.43 Å and 1 B at 1.45 Å, and one O atom has moved 0.8 Å away from it. At a charge of +1, with one unpaired electron and 75% of the atoms' spin on one O, it has 1 O at 1.36 Å.", "At a charge of +1, DD-RSH-CAM leaves a force of 2.7 eV/Å, net of any in the perfect cell, on an atom, so that state might gain up to some tenths of an eV by relaxing.", "In the study in r²SCAN, the last hole at a charge of +1 is bound hardly more deeply, if at all, than one that traps itself in the perfect crystal, which gains 0.75 eV with its self-interaction avoided. So it may belong or pass to the host, and that charge may not be stable. In our tests on nine oxides of Zn, Cd or main-group metals, DD-RSH-CAM's gap was always wider than the measured one, by 0.7 eV on average. So this gap may be too wide, and levels may lie nearer one edge or both than is given."], "on_the_method": {"known_error": "This sort of defect wasn't checked systematically, but donors' levels deeper than 0.1 eV were 0.4 eV from measured ones on average, and anion vacancies' 0.2 eV."}}, "run_times": {"this_property": ["Our DFT code, r²SCAN DFPT permittivity and Born charges with their ground state (24 atoms, 48 k-points, further k-points of its own for the field's response): 18 s on 16 vCPUs (AMD EPYC).", "Our DFT code, RPA@r²SCAN dielectric matrix at one q-point with its ground state (24 atoms, 9 k-points, 1,287 empty bands, 150 eV screening cutoff): 1.8 min on 16 vCPUs (Intel Xeon).", "Our DFT code, DD-RSH-CAM single point (24 atoms, 18 k-points): 38 s on 16 vCPUs (Intel Xeon 6975P-C).", "Our DFT code, r²SCAN single point (24 atoms, 48 k-points): 18 s on 4 vCPUs (Intel Xeon Platinum 8375C).", "Our DFT code, HSE06 single point (24 atoms, 18 k-points): 37 s on 16 vCPUs (AMD EPYC).", "Our DFT code, r²SCAN single point with band energies (24 atoms, 80 k-points, bands at 4 k-points): 21 s on 4 vCPUs (Intel Xeon 6975P-C).", "Our DFT code, r²SCAN DFPT Γ-point phonons, permittivity and Born charges with their ground state (24 atoms, 48 k-points, further k-points of its own for the field's response): 55 s on 16 vCPUs (AMD EPYC).", "pydefect, finite-size charge corrections, 20 runs: 2 to 3 s each on 4 vCPUs, summing to 49 s.", "Its runs, timed or not, include those on the perfect crystal, and the semilocal search for the defect's structures."]}}